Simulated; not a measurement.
{"formula": "Mg2Nb2VO8", "space_group": "C2/c", "property": "magnetic ground state among collinear orders", "method": {"name": "r²SCAN+U (U = 1 eV on V)", "program": "dft", "known_error": "On oxides and halides with a U in our tests, it told rightly whether a magnet has a net moment or is an antiferromagnet in 158 of 184, missed measured ordered moments by 0.3 μB on average, and gave an order to 10 of 11 that really have none. Its competing phases and elements may have used any of our builds. Put on one zero, their energies agreed within 0.13 meV per atom in nine of ten, but about one magnetic run in fifty ended in another state."}, "notes": ["The moments are spins alone, and a site's is that within a sphere whose radius is about 0.4 of its atom's shortest bond.", "In our tests on oxides, the gap in r²SCAN with a U missed measured ones by 0.5 eV on average, and was about as often too wide as too narrow."], "caution": "Some of these results are doubtful; see the notes after them.", "values": {"magnetic_order": "antiferromagnetic", "kind_of_order_is_decided_in_this_method": true, "net_moment_μB_per_formula_unit": 0.0, "site_moments_μB": {"V": [2.16, -2.16]}, "list_of_orders": [{"order": "the ground state's order (spins opposed in all of the V–V pairs at 3.12 Å, all at 4.92 Å and all at 9.86 Å)", "energy_meV_per_magnetic_atom": -39}, {"order": "spins opposed in all of the V–V pairs at 3.12 Å, all at 4.92 Å and none at 9.86 Å", "energy_meV_per_magnetic_atom": -39}, {"order": "spins opposed in all of the V–V pairs at 3.12 Å, none at 4.92 Å and half at 9.86 Å", "energy_meV_per_magnetic_atom": -37}, {"order": "spins opposed in half of the V–V pairs at 3.12 Å, half at 4.92 Å and half at 9.86 Å", "energy_meV_per_magnetic_atom": -21}, {"order": "parallel spins", "energy_meV_per_magnetic_atom": 0}]}, "structure": {"cell": {"a": 18.98, "b": 5.96, "c": 5.142, "beta": 90.92}, "sites": [["Mg", "8f", 0.229, 0.1406, 0.2526], ["Nb", "8f", 0.1162, 0.3319, 0.7522], ["V", "4e", 0, 0.1429, 0.25], ["O", "8f", 0.0597, 0.1251, 0.9087], ["O", "8f", 0.0711, 0.3891, 0.4151], ["O", "8f", 0.1876, 0.3965, 0.0412], ["O", "8f", 0.1908, 0.1453, 0.6133]], "relaxed_in": "r²SCAN+U (U = 1 eV on V)", "starting_structure": "a calculated one from the Materials Project"}, "ground_state": {"method": "r²SCAN+U", "program": "dft", "energy_above_hull_meV_per_atom": 10}, "notes_on_the_results": {"notes": ["By their coarse meshes of k-points, the list's energies can be several meV off.", "Spins are opposed in all of the V–V pairs at 3.08 Å. The spins form alternating (001) layers, 2.6 Å apart.", "This is the lowest state found from ten collinear starts. The list's distances and energies, per V, are from rougher runs with fewer k-points, on the structure relaxed from parallel spins. With the two compared states relaxed and with the full k-points, this state lies 44 meV per V below parallel spins. The list leaves out further states, from −20 up."]}}